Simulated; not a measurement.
{"formula": "AgTaNbS4", "space_group": "P3m1", "property": "electric field gradients and quadrupole couplings", "method": {"name": "r²SCAN+rVV10", "program": "dft", "known_error": "In our tests on 74 crystals, 83 quadrupole couplings of various elements lay typically 10% from the measured ones, and within 25% four times in five, though small ones can be far off."}, "notes": ["The gradients are for atoms at rest. Vzz is the tensor's principal value of largest size. A coupling is the size of eQVzz/h, for the isotope's tabulated quadrupole moment Q (Stone, IAEA, INDC(NDS)-0833, 2021). A site's number counts its element's sites in the structure's order.", "Spin–orbit coupling is left out, which can move the gradients at and beside Ta. In our tests it moved some heavy elements' by next to nothing, and Bi's in Bi₂Se₃ by over half."], "caution": "Some of these results are doubtful; see the notes after them.", "structure": {"cell": {"a": 3.359, "c": 13.404}, "sites": [["Ag", "1a", 0, 0, 0], ["Ta", "1b", "1/3", "2/3", 0.2951], ["Nb", "1a", 0, 0, 0.7459], ["S", "1a", 0, 0, 0.1794], ["S", "1a", 0, 0, 0.4073], ["S", "1b", "1/3", "2/3", 0.6331], ["S", "1b", "1/3", "2/3", 0.8635]], "relaxed_in": "r²SCAN+rVV10", "starting_structure": "a calculated one, made by putting other elements into a structure from the Materials Project or the Crystallography Open Database and relaxing it with the learned potential PET-OMat"}, "values": {"sites": {"Ag": {"Vzz_1e21_V_per_m2": -11.0, "asymmetry": 0.0}, "Ta": {"Vzz_1e21_V_per_m2": -9.93, "asymmetry": 0.0, "isotope": "181Ta", "quadrupole_coupling_size_MHz": 761, "highest_NQR_line_MHz": 163}, "Nb": {"Vzz_1e21_V_per_m2": -1.31, "asymmetry": 0.0, "Vzz_axis": "along c", "isotope": "93Nb", "quadrupole_coupling_size_MHz": 10.1, "highest_NQR_line_MHz": 1.69}, "S1": {"Vzz_1e21_V_per_m2": 2.79, "asymmetry": 0.0, "isotope": "33S", "quadrupole_coupling_size_MHz": 4.68, "highest_NQR_line_MHz": 2.34}, "S2": {"Vzz_1e21_V_per_m2": -2.01, "asymmetry": 0.0, "isotope": "33S", "quadrupole_coupling_size_MHz": 3.37, "highest_NQR_line_MHz": 1.68}, "S3": {"Vzz_1e21_V_per_m2": -2.75, "asymmetry": 0.0, "isotope": "33S", "quadrupole_coupling_size_MHz": 4.62, "highest_NQR_line_MHz": 2.31}, "S4": {"Vzz_1e21_V_per_m2": 1.8, "asymmetry": 0.0, "isotope": "33S", "quadrupole_coupling_size_MHz": 3.02, "highest_NQR_line_MHz": 1.51}}}, "ground_state": {"method": "r²SCAN+rVV10", "program": "dft", "energy_above_hull_meV_per_atom": 18, "magnetic_order": "none"}, "notes_on_the_results": {"notes": ["By Löwdin's projections, Nb's d orbitals hold 4.14 electrons, and dxy + dx²−y² − (dxz + dyz)/2 − dz² is +0.13, with z along the axis of Vzz. These counts move charge from anions to cations, so they compare only between sites with like neighbours, and to about 0.03 electron. A positive imbalance makes Vzz more positive, but uneven p orbitals, which aren't counted, often outweigh it.", "At Ag, Ta, S1, S2, S3 and S4, a coarser mesh of k-points may change the gradient by up to a quarter, or by 0.04 × 10²¹ V/m² where it is small."]}, "run_times": {"this_property": ["r²SCAN+rVV10 single point with electric field gradients, 2 runs (7 atoms): 13 s (1,805 k-points) and 19 s (3,042 k-points) on 16 vCPUs (AMD EPYC).", "r²SCAN+rVV10 single point (7 atoms, 900 k-points): 29 s on 4 vCPUs (AMD EPYC).", "Together these used 10 vCPU-minutes."]}}